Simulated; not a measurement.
{"series": "Ti in place of Al at the grain boundaries of CuAl2 (θ phase)", "what_changes": "the boundary", "about": "These values are gathered from the members' own records, and the series may have further members that aren't given here. A pair of members is compared in the methods that have both. The methods disagree on it if two put it in opposite orders, each by more than any stated margin, and it's otherwise too close to tell if one is within that margin. Signs are counted likewise. A percentage is null where the mean size is within the margin. Agreement between methods doesn't show that they're right.", "quantities": [{"quantity": "segregation energy, in eV: the guest's lowest form at the boundary less its lowest in the bulk, so negative where it's bound", "methods_and_checks": ["r²SCAN relaxations, from a learned potential's search, with the other methods as single points on those structures, scaled to their own lattices. They're at 0 K, with one guest in a small periodic cell. A guest is kept to its named sort of site, in the bulk too, though it may prefer another. In our tests on 6 cases in conducting compounds, twice the area moved the lowest segregation energy by 0.03 eV on average (3% of the mean size, and at most 0.05 eV), and the change in the work of separation by 0.02 eV on average (2% of the mean size, and at most 0.03 eV). Harder searches on other potentials found a form over 0.05 eV lower, in the bulk or at the boundary, in 1 of 20 random cases, and on the faces in 1 of 20. The wider cells were of NiAl, RuAl and TiN, the searches were in those, ZrN and TaN, and neither had a silicide or an antisite. Too few measurements could be compared to pass or fail our segregation energies in conducting compounds. Against the only one, a loosely measured free energy in NiAl, r²SCAN bound the guest too strongly, by 438% of the measured size."], "members": [{"member": "(101)[010] symmetric tilt boundary", "r²SCAN": -0.12, "PBEsol": -0.09, "RPBE": -0.14}, {"member": "(112)[1-10] symmetric tilt boundary", "r²SCAN": -0.44, "PBEsol": -0.46, "RPBE": -0.43}, {"member": "Σ5 (310)[001] symmetric tilt boundary", "r²SCAN": -0.51, "PBEsol": -0.44, "RPBE": -0.41}, {"member": "(211) twin boundary", "r²SCAN": -0.57, "PBEsol": -0.57, "RPBE": -0.54}, {"member": "metastable form of the Σ5 (310)[001] symmetric tilt boundary", "r²SCAN": -0.79, "PBEsol": -0.76, "RPBE": -0.73}], "agreement": {"margin": 0.05, "all methods": {"on_each_member's_sign": {"agree": 5, "disagree": 0}, "on_each_pair's_order": {"agree": 9, "disagree": 0, "too_close_to_tell": 1}}, "PBEsol against r²SCAN": {"on_each_member's_sign": {"agree": 5, "disagree": 0}, "on_each_pair's_order": {"agree": 9, "disagree": 0, "too_close_to_tell": 1}, "mean_difference": 0.022, "mean_absolute_difference_as_percent_of_the_mean_size": 6.2, "mean_absolute_difference_in_changes_between_members_as_percent_of_their_mean_size": 14.3}, "RPBE against r²SCAN": {"on_each_member's_sign": {"agree": 5, "disagree": 0}, "on_each_pair's_order": {"agree": 9, "disagree": 0, "too_close_to_tell": 1}, "mean_difference": 0.036, "mean_absolute_difference_as_percent_of_the_mean_size": 9.1, "mean_absolute_difference_in_changes_between_members_as_percent_of_their_mean_size": 19.7}}}, {"quantity": "change in the ideal work of separation, in eV for each guest, when the boundary is parted into two free faces, with the guest in its lowest form on or just under either face", "methods_and_checks": ["r²SCAN relaxations, from a learned potential's search, with the other methods as single points on those structures, scaled to their own lattices. They're at 0 K, with one guest in a small periodic cell. A guest is kept to its named sort of site, in the bulk too, though it may prefer another. In our tests on 6 cases in conducting compounds, twice the area moved the lowest segregation energy by 0.03 eV on average (3% of the mean size, and at most 0.05 eV), and the change in the work of separation by 0.02 eV on average (2% of the mean size, and at most 0.03 eV). Harder searches on other potentials found a form over 0.05 eV lower, in the bulk or at the boundary, in 1 of 20 random cases, and on the faces in 1 of 20. The wider cells were of NiAl, RuAl and TiN, the searches were in those, ZrN and TaN, and neither had a silicide or an antisite. Too few measurements could be compared to pass or fail our changes to cohesion in conducting compounds. r²SCAN had the right sign for 0 of 2 guests that mechanical tests find to strengthen NiAl's boundaries, or for 2 of 2 with the guest left where the cut finds it. No other compound was checked."], "members": [{"member": "(101)[010] symmetric tilt boundary", "r²SCAN": 0.25, "PBEsol": 0.19, "RPBE": 0.24}, {"member": "(112)[1-10] symmetric tilt boundary", "note": "So its faces are metastable, and the value of a guest that disturbs them is unsure by up to about 0.7 eV.", "r²SCAN": 0.3, "PBEsol": 0.27, "RPBE": 0.28}, {"member": "Σ5 (310)[001] symmetric tilt boundary", "r²SCAN": 0.49, "PBEsol": 0.33, "RPBE": 0.41}, {"member": "(211) twin boundary", "r²SCAN": 0.55, "PBEsol": 0.54, "RPBE": 0.51}, {"member": "metastable form of the Σ5 (310)[001] symmetric tilt boundary", "r²SCAN": 0.72, "PBEsol": 0.6, "RPBE": 0.69}], "agreement": {"margin": 0.05, "all methods": {"on_each_member's_sign": {"agree": 5, "disagree": 0}, "on_each_pair's_order": {"agree": 9, "disagree": 0, "too_close_to_tell": 1}}, "PBEsol against r²SCAN": {"on_each_member's_sign": {"agree": 5, "disagree": 0}, "on_each_pair's_order": {"agree": 9, "disagree": 0, "too_close_to_tell": 1}, "mean_difference": -0.076, "mean_absolute_difference_as_percent_of_the_mean_size": 16.5, "mean_absolute_difference_in_changes_between_members_as_percent_of_their_mean_size": 32.8}, "RPBE against r²SCAN": {"on_each_member's_sign": {"agree": 5, "disagree": 0}, "on_each_pair's_order": {"agree": 9, "disagree": 0, "too_close_to_tell": 1}, "mean_difference": -0.036, "mean_absolute_difference_as_percent_of_the_mean_size": 7.8, "mean_absolute_difference_in_changes_between_members_as_percent_of_their_mean_size": 13.4}}}]}